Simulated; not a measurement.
{"formula": "RbRh(SO4)2", "space_group": "C2/m", "property": "electric field gradients and quadrupole couplings", "method": {"name": "r²SCAN", "program": "dft", "known_error": "In our tests on 74 crystals, 83 quadrupole couplings of various elements lay typically 10% from the measured ones, and within 25% four times in five, though small ones can be far off."}, "notes": ["The gradients are for atoms at rest. Vzz is the tensor's principal value of largest size. A coupling is the size of eQVzz/h, for the isotope's tabulated quadrupole moment Q (Stone, IAEA, INDC(NDS)-0833, 2021). A site's number counts its element's sites in the structure's order.", "The remaining notes are on the crystal's structure and ground state.", "In our tests on compounds of Rh, Ir, Pd, Pt or Au with oxygen or a halogen, the gap in r²SCAN was typically 30 to 50% narrower than HSE06's, which may itself be too wide."], "structure": {"cell": {"a": 8.006, "b": 5.197, "c": 8.217, "beta": 97.34}, "sites": [["Rb", "2a", 0, 0, 0], ["Rh", "2c", 0, 0, 0.5], ["S", "4i", 0.3811, 0, 0.6872], ["O", "4i", 0.2544, 0, 0.5396], ["O", "4i", 0.3166, 0, 0.8439], ["O", "8j", 0.0084, 0.2669, 0.3197]], "relaxed_in": "r²SCAN", "starting_structure": "a calculated one from the Open Quantum Materials Database"}, "values": {"sites": {"Rb": {"Vzz_1e21_V_per_m2": -4.9, "asymmetry": 0.48, "Vzz_axis": "at 32° to its shortest bond (to O)", "isotope": "87Rb", "quadrupole_coupling_size_MHz": 15.8, "highest_NQR_line_MHz": 8.2}, "Rh": {"Vzz_1e21_V_per_m2": 1.63, "asymmetry": 0.48}, "S": {"Vzz_1e21_V_per_m2": -2.58, "asymmetry": 0.26, "isotope": "33S", "quadrupole_coupling_size_MHz": 4.33, "highest_NQR_line_MHz": 2.19}, "O1": {"Vzz_1e21_V_per_m2": 15.4, "asymmetry": 0.5, "isotope": "17O", "quadrupole_coupling_size_MHz": 9.52, "highest_NQR_line_MHz": 2.73}, "O2": {"Vzz_1e21_V_per_m2": 12.8, "asymmetry": 0.15, "isotope": "17O", "quadrupole_coupling_size_MHz": 7.9, "highest_NQR_line_MHz": 2.36}, "O3": {"Vzz_1e21_V_per_m2": 15.1, "asymmetry": 0.53, "isotope": "17O", "quadrupole_coupling_size_MHz": 9.36, "highest_NQR_line_MHz": 2.68}}}, "ground_state": {"method": "r²SCAN", "program": "dft", "energy_above_hull_meV_per_atom": 0, "magnetic_order": "none"}, "notes_on_the_results": {"notes": ["The remaining notes are on the crystal's structure and ground state.", "The crystal's relaxation began in space group P-1 with 12 atoms in the primitive cell, and ended within 0.03 Å of the higher symmetry of space group C2/m."]}, "run_times": {"this_property": ["r²SCAN single point with electric field gradients (12 atoms, 224 k-points): 10 s on 16 vCPUs (Intel Xeon)."]}}